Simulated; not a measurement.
{"formula": "CrZn2Al8", "space_group": "C2/m", "property": "magnetocrystalline anisotropy and orbital moments", "method": {"name": "r²SCAN with spin–orbit coupling, in the projected form, by second variation, summed by tetrahedra", "program": "dft", "known_error": "On 20 ferromagnetic metals in our tests, given their measured structures and orders, it had the measured easy direction for 16 and the anisotropy constant within a factor of two for 10, but another order can reverse its sign. r²SCAN has no unique form for spins that can tilt. On 60 random magnets with small cells, in the DFT code but with smearing, older PAW data and coarser k-meshes, the spin–orbit part in its multicollinear form, which we trust less, differed from the projected form's by a median of 21%, and had the other sign for 6. In the projected form, second variation came within 10% of self-consistent runs for 56 of the 58 of those that had both."}, "notes": ["These values belong to the calculated collinear order, which may well not be the real one, and another order would have others.", "The anisotropy is for 0 K, and includes the dipolar energy. We haven't tested the orbital moments against measurements.", "An element's sites are numbered as they come in the structure.", "The remaining notes are on the crystal's structure and ground state.", "r²SCAN puts the magnetic metals Cr, Fe and Co too low in energy beside many of their compounds, so one that has been made can seem unstable, most of all where that element is among its competing phases.", "r²SCAN can give a metal moments that are too large, or that the real one lacks, and can choose the wrong order."], "caution": "The crystal's structure or ground state is in some doubt; see the notes after the results.", "structure": {"cell": {"a": 14.123, "b": 3.91, "c": 6.319, "beta": 104.3}, "sites": [["Cr", "2a", 0, 0, 0], ["Zn", "4i", 0.279, 0, 0.3779], ["Al", "4i", 0.0915, 0, 0.438], ["Al", "4i", 0.1801, 0, 0.9039], ["Al", "4i", 0.3643, 0, 0.8293], ["Al", "4i", 0.4562, 0, 0.2722]], "relaxed_in": "r²SCAN", "starting_structure": "a calculated one from the Alexandria database"}, "values": {"anisotropy_constant_MJ_per_m3": 0.032, "anisotropy_energy_meV_per_magnetic_atom": 0.034, "easy_axis": "[0.23 0 1]", "hard_axis": "[3 0 −2]", "direction_is_clear_of_the_k_point_error": true, "spin_magnetisation_T": 0.19, "orbital_moments_μB": {"spins along [0.23 0 1]": {"Cr": -0.008}, "spins along b": {"Cr": -0.008}}}, "ground_state": {"method": "r²SCAN", "program": "dft", "energy_above_hull_meV_per_atom": 56, "magnetic_order": "ferromagnetic", "kind_of_order_is_decided_in_this_method": false}, "notes_on_the_results": {"notes": ["Spin–orbit coupling is added to the collinear state by second variation. In r²SCAN the spin moments within atomic spheres are Cr 2.81, Al2 −0.04, Al3 −0.03, Al4 −0.04 μB.", "The easiest direction is [0.23 0 1]. Spins along b cost 0.0338 meV per magnetic atom more, and along [3 0 −2], the hardest, 0.0401. The barrier between the first two is K = 0.0320 MJ/m³, to within about 0.0019 from the k-points and how they are summed.", "In meV per magnetic atom, the energy along b less that along [0.23 0 1] is made of +0.051 from spin–orbit coupling in second variation with smearing, −0.001 from removing the smearing and −0.016 from the dipolar fields between the atoms (without a sample's shape). Half the change in each element's spin–orbit energy is Cr +0.037, Zn +0.012, Al +0.001. That splits what two elements cause together equally between them, and would add up to the first part if second order were exact.", "Orbital moments are means over a site's atoms, projected on orthogonalised (Löwdin) atomic orbitals, in second variation, and positive where parallel to the atom's spin.", "The anisotropy field 2|K|/M would be 0.43 T and the hardness 1.08, but no field, magnetic hardness or energy product is given as a value where μ₀M is under 0.2 T.", "The dipolar part is summed over the spin density of the run without spin–orbit coupling. It leaves out each atom's field on itself, taking an atom to be all the points that lie nearest to it.", "In its projected form, r²SCAN sees the spin density only along the direction that is being tested, so a tilt of the spins away from that direction has no exchange field.", "The finest k-mesh has 1,800 points. The directions' energies are summed on it by tetrahedra, which have no smearing but converge more slowly with the k-mesh. The density, the spin and orbital moments and the elements' shares have a Gaussian smearing of 0.1 eV. The PAW data and the cutoff, of 528 eV, are the defaults of the DFT code.", "The remaining notes are on the crystal's structure and ground state.", "The magnetic order is undecided, since the lowest states are too close to rank with confidence."]}, "run_times": {"this_property": ["r²SCAN single point (11 atoms, 225 k-points, spin-polarised): 50 s on 4 vCPUs (Intel Xeon).", "NumPy and SciPy, dipolar sum over the spin density: 13 s on 4 vCPUs (Intel Xeon).", "r²SCAN single point with force-theorem magnetic anisotropy, continued from the converged state (11 atoms, 225 k-points, 1,800-point k-mesh for the non-self-consistent bands, spin-polarised): 6.9 min on 4 vCPUs (Intel Xeon).", "Together these used 32 vCPU-minutes."]}}